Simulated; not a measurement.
{"formula": "BiGeF5", "space_group": "P1", "property": "second-order optical susceptibility", "method": {"name": "r²SCAN perturbation theory to third order, for the electrons at low frequency with the ions held", "program": "The DFT code, with our own scripts for the figures over directions", "known_error": "In our tests on 17 crystals with gaps over 1.5 eV in r²SCAN, a main entry was typically 15% from the one measured with infrared light and at worst 3 times it, in NaNO₂, and small entries were far rougher."}, "notes": ["The response has local fields but no excitons, and keeps r²SCAN's own gap, which is about 4.6 eV on its k-mesh, though a mesh can miss the band edges.", "d is half of χ⁽²⁾, in Voigt's notation with x along a and y in the plane of a and b. Symmetry, and Kleinman's at low frequency, gives the entries that aren't listed, and all change sign in the inverted crystal.", "A powder's d is Kurtz and Perry's root mean square over orientations, which ignores phase matching. The largest d is a size, without its sign.", "Miller's ratio is the powder's d over the cube of the mean linear susceptibility.", "If spin–orbit coupling, which this response leaves out, makes the real gap narrower than r²SCAN's is without it, the electrons' response is probably larger.", "Where a cation has a lone pair, as Pb, Bi and Sn can, r²SCAN can greatly overstate the polar distortion, as it did in PbTiO₃ and Sn₂P₂S₆.", "The tests that give the known error had no compound of Bi.", "The remaining notes are on the crystal's structure and ground state.", "Without spin–orbit coupling, the gap in r²SCAN of a compound of Pb, Bi or Po can be far wider than the real one, as it is in PbTe and Bi₂Te₃.", "With spin–orbit coupling a gap in r²SCAN is usually too narrow, so it needn't be nearer the real one than the gap without."], "caution": "The crystal's structure or ground state is in some doubt; see the notes after the results.", "structure": {"cell": {"a": 4.938, "b": 6.8, "c": 7.163, "alpha": 97.31, "beta": 107.9, "gamma": 93.8}, "sites": [["Bi", "1a", 0, 0, 0], ["Bi", "1a", 0.4874, 0.4942, 0.0231], ["Ge", "1a", 0.1819, 0.736, 0.4634], ["Ge", "1a", 0.7424, 0.2378, 0.561], ["F", "1a", 0.0941, 0.2777, 0.7887], ["F", "1a", 0.1046, 0.9684, 0.3376], ["F", "1a", 0.0682, 0.8384, 0.6738], ["F", "1a", 0.1177, 0.6597, 0.0518], ["F", "1a", 0.3078, 0.3032, 0.1862], ["F", "1a", 0.5937, 0.4268, 0.6988], ["F", "1a", 0.6308, 0.0429, 0.6954], ["F", "1a", 0.6102, 0.8367, 0.9966], ["F", "1a", 0.7506, 0.2293, 0.0717], ["F", "1a", 0.7841, 0.6256, 0.3326]], "relaxed_in": "r²SCAN", "starting_structure": "a calculated one from the Alexandria database"}, "values": {"powder_d_pm_per_V": 1.74, "largest_d_with_pump_and_harmonic_polarised_alike_pm_per_V": 3.97, "light_polarised_for_that_d": "at θ = 34° from z and φ = 155° from x", "d_pm_per_V": {"d33": -2.07, "d13": 1.61, "d14": 0.91, "d22": 0.88, "d31": -0.73, "d12": 0.46, "d11": -0.41, "d32": 0.35, "d23": -0.29, "d16": -0.21}, "refractive_indices_for_light_polarised": {"at θ = 77° from z and φ = −177° from x": 1.693, "at θ = 16° from z and φ = −34° from x": 1.707, "at θ = 81° from z and φ = 90° from x": 1.733}, "miller_ratio_pm_per_V": 0.243}, "ground_state": {"method": "r²SCAN", "program": "dft", "energy_above_hull_meV_per_atom": 47, "magnetic_order": "none"}, "notes_on_the_results": {"notes": ["The remaining notes are on the crystal's structure and ground state.", "The crystal's relaxation moved far from the starting structure."]}, "run_times": {"this_property": ["r²SCAN DFPT Raman tensors and χ⁽²⁾ with their ground state (14 atoms, 36 k-points, further k-points of its own for the field's response): 65 s on 16 vCPUs (Intel Xeon)."]}}